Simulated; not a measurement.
{"formula": "La2NiCu3Ge4", "space_group": "P-4m2", "property": "relaxed structure and formation energy", "method": {"name": "r²SCAN", "program": "dft", "known_error": "On alloys and other crystals with few anions or none in our tests, it missed measured formation enthalpies by 0.05 eV per atom and volumes by 1.5% on average. Its competing phases and elements may have used any of our builds. Put on one zero, their energies agreed within 0.13 meV per atom in nine of ten, but about one magnetic run in fifty ended in another state."}, "notes": ["A learned potential took the relaxation's first steps, and DFT finished it. No distortion of lower symmetry was looked for, except any that an order of spins or orbitals brings, so the crystal may be unstable against one.", "The hull is built from a list of measured and predicted phases of these elements, in the same method. Most of those were relaxed by a learned potential and then loosely by DFT, which in a few left the potential's cell as it was.", "In our tests the cohesive energies of 22 transition metals missed by 0.4 eV per atom on average, and a compound carries its elements' errors in proportion.", "The states at the Fermi level are averaged over about 0.1 eV.", "A label such as Cu1 counts that element's sites, in the structure's order.", "The formation energy is relative to double hcp La, ferromagnetic fcc Ni, fcc Cu and diamond Ge.", "Our list of phases has no other structure of this formula, so none was compared."], "structure": {"cell": {"a": 4.25, "c": 9.896}, "sites": [["La", "2g", 0, 0.5, 0.2441], ["Ni", "1a", 0, 0, 0], ["Cu", "1b", 0.5, 0.5, 0], ["Cu", "2g", 0, 0.5, 0.6291], ["Ge", "1c", 0.5, 0.5, 0.5], ["Ge", "1d", 0, 0, 0.5], ["Ge", "2g", 0, 0.5, 0.8785]], "relaxed_in": "r²SCAN", "before_relaxation": {"source": "a calculated one from the Alexandria database", "space_group": "P-4m2", "cell": {"a": 4.278, "c": 9.955}, "sites": [["La", "2g", 0, 0.5, 0.2438], ["Ni", "1a", 0, 0, 0], ["Cu", "1b", 0.5, 0.5, 0], ["Cu", "2g", 0, 0.5, 0.6301], ["Ge", "1c", 0.5, 0.5, 0.5], ["Ge", "1d", 0, 0, 0.5], ["Ge", "2g", 0, 0.5, 0.8778]]}}, "values": {"formation_energy_eV_per_atom": -0.583, "energy_above_hull_meV_per_atom": 50, "cohesive_energy_eV_per_atom": 4.56, "band_gap_eV": 0.0, "states_at_fermi_level_per_eV_per_atom": 0.45, "unenhanced_sommerfeld_coefficient_mJ_per_K2_per_mol_of_atoms": 1.06, "density_g_per_cm3": 7.6, "volume_Å3_per_atom": 17.87, "magnetic_order": "none", "dimensions_of_bonding": 3, "is_polar": false, "nearest_neighbours_Å": {"Cu–Ge": 2.44, "Ni–Ge": 2.44, "La–Ni": 3.22}, "neighbours": {"La": "2 Ni at 3.22 Å, 6 Cu (2 at 3.22 and 4 at 3.26 Å) and 8 Ge (4 at 3.24 and 4 at 3.31 Å) [1 more Ge at 3.62 Å]", "Ni": "4 Ge at 2.44 Å, 4 Cu at 3.01 Å and 4 La at 3.22 Å", "Cu1": "4 Ge at 2.44 Å, 4 Ni at 3.01 Å and 4 La at 3.22 Å", "Cu2": "5 Ge (1 at 2.47 and 4 at 2.48 Å) and 4 La at 3.26 Å", "Ge1 and Ge2": "4 Cu at 2.48 Å, 4 Ge at 3.01 Å and 4 La at 3.31 Å", "Ge3": "2 Ni at 2.44 Å, 3 Cu (2 at 2.44 and 1 at 2.47 Å) and 4 La at 3.24 Å [1 more La at 3.62 Å]"}, "shortest_distances_of_other_pairs_Å": {"Cu–Cu": 3.94}, "lowest_mixture_of_other_formulas": [{"formula": "LaCu2Ge2", "space_group": "I4/mmm", "share_of_atoms": 0.5, "formation_energy_eV_per_atom": -0.601, "structure_is_from": "the Materials Project"}, {"formula": "LaNiCuGe2", "space_group": "P4/nmm", "share_of_atoms": 0.5, "formation_energy_eV_per_atom": -0.665, "structure_is_from": "OQMD"}], "energy_above_that_mixture_meV_per_atom": 50}, "notes_on_the_results": {"notes": ["No lower state came from starting with parallel or opposed spins."]}, "run_times": {"relaxation_and_ground_state": ["The learned potential PET-OMat, first guess at the structure, which DFT may not use (10 atoms): 9 s on 4 vCPUs (AMD EPYC).", "r²SCAN single point, 8 runs (10 atoms): from 11 s (200 k-points, light settings) to 27 s (486 k-points) on 4 vCPUs (AMD EPYC), summing to 2.5 min.", "r²SCAN single point, 3 runs (20 atoms, spin-polarised, light settings): from 17 s (100 k-points) to 36 s (128 k-points) on 16 vCPUs (AMD EPYC), summing to 73 s.", "r²SCAN relaxation (10 atoms, 256 k-points, 4 steps): 12 s on 16 vCPUs (AMD EPYC).", "r²SCAN single point with band energies (10 atoms, 256 k-points, bands at 126 k-points): 17 s on 16 vCPUs (AMD EPYC).", "Together these used 38 vCPU-minutes."]}}